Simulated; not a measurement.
{"formula": "ZnTi4N3", "space_group": "P6_3/mmc", "property": "relaxed structure and formation energy", "method": {"name": "r²SCAN", "program": "dft", "known_error": "On compounds other than oxides and halides in our tests, it missed measured formation enthalpies by 0.06 eV per atom and volumes by 1.6% on average. Its competing phases and elements may have used any of our builds. Put on one zero, their energies agreed within 0.13 meV per atom in nine of ten, but about one magnetic run in fifty ended in another state."}, "notes": ["A learned potential took the relaxation's first steps, and DFT finished it. No distortion of lower symmetry was looked for, except any that an order of spins or orbitals brings, so the crystal may be unstable against one.", "The hull is built from a list of measured and predicted phases of these elements, in the same method. Most of those were relaxed by a learned potential and then loosely by DFT, which in a few left the potential's cell as it was.", "In our tests the cohesive energies of 22 transition metals missed by 0.4 eV per atom on average, and a compound carries its elements' errors in proportion.", "The states at the Fermi level are averaged over about 0.1 eV.", "A label such as Ti1 counts that element's sites, in the structure's order.", "The formation energy is relative to hcp Zn, ω-Ti (lower in r²SCAN than its usual form) and N₂ molecules.", "Our list of phases has no other structure of this formula, so none was compared."], "structure": {"cell": {"a": 2.993, "c": 23.133}, "sites": [["Zn", "2c", "1/3", "2/3", 0.25], ["Ti", "4e", 0, 0, 0.1547], ["Ti", "4f", "1/3", "2/3", 0.054], ["N", "2a", 0, 0, 0], ["N", "4f", "1/3", "2/3", 0.6065]], "relaxed_in": "r²SCAN", "before_relaxation": {"source": "a calculated one from the Open Quantum Materials Database", "space_group": "P6_3/mmc", "cell": {"a": 2.999, "c": 23.26}, "sites": [["Zn", "2c", "1/3", "2/3", 0.25], ["Ti", "4e", 0, 0, 0.1543], ["Ti", "4f", "1/3", "2/3", 0.0537], ["N", "2a", 0, 0, 0], ["N", "4f", "1/3", "2/3", 0.6064]]}}, "values": {"formation_energy_eV_per_atom": -1.548, "energy_above_hull_meV_per_atom": 26, "cohesive_energy_eV_per_atom": 5.87, "band_gap_eV": 0.0, "states_at_fermi_level_per_eV_per_atom": 0.53, "unenhanced_sommerfeld_coefficient_mJ_per_K2_per_mol_of_atoms": 1.26, "density_g_per_cm3": 5.53, "volume_Å3_per_atom": 11.21, "magnetic_order": "none", "dimensions_of_bonding": 3, "is_polar": false, "nearest_neighbours_Å": {"Ti–N": 2.06, "Zn–Ti": 2.8}, "neighbours": {"Zn": "6 Ti at 2.80 Å and 6 Zn at 2.99 Å [anticuboctahedron]", "Ti1": "3 N at 2.06 Å, 3 Zn at 2.80 Å and 9 Ti (3 at 2.90 and 6 at 2.99 Å)", "Ti2": "6 N (3 at 2.11 and 3 at 2.13 Å) and 12 Ti (3 at 2.90, 6 at 2.99 and 3 at 3.04 Å) [TiN₆ octahedron]", "N1": "6 Ti at 2.13 Å", "N2": "6 Ti (3 at 2.06 and 3 at 2.11 Å)"}, "lowest_mixture_of_other_formulas": [{"formula": "Ti6N5", "space_group": "C2/m", "share_of_atoms": 0.772, "formation_energy_eV_per_atom": -1.854, "structure_is_from": "Alexandria"}, {"formula": "Ti3Zn3N", "space_group": "Fd-3m", "share_of_atoms": 0.168, "formation_energy_eV_per_atom": -0.807, "structure_is_from": "the Materials Project"}, {"formula": "Ti5Zn39", "space_group": "C2/m", "share_of_atoms": 0.06, "formation_energy_eV_per_atom": -0.119, "structure_is_by_analogy": true}], "energy_above_that_mixture_meV_per_atom": 26}, "notes_on_the_results": {"notes": ["Through its 3 N, Ti1 shares edges with 3 Ti, and corners with 9 Ti (Ti–N–Ti 93 to 178°). Through its 6 N, Ti2 shares edges with 12 Ti, and corners with 6 Ti (Ti–N–Ti 178 to 180°). That count leaves out Zn.", "No lower state came from starting with parallel or opposed spins."]}, "run_times": {"relaxation_and_ground_state": ["The learned potential PET-MAD, first guess at the structure, which DFT may not use (16 atoms): 15 s on 4 vCPUs (AMD EPYC).", "r²SCAN single point, 7 runs (16 atoms): from 12 s (288 k-points, light settings) to 38 s (288 k-points, spin-polarised, light settings) on 4 vCPUs (AMD EPYC), summing to 2.6 min.", "r²SCAN single point, 4 runs: from 9 s (16 atoms, 867 k-points) to 35 s (32 atoms, 144 k-points, spin-polarised, light settings) on 16 vCPUs (AMD EPYC), summing to 77 s.", "r²SCAN relaxation (16 atoms, 294 k-points, 5 steps): 10 s on 16 vCPUs (AMD EPYC).", "r²SCAN single point with band energies (16 atoms, 338 k-points, bands at 122 k-points): 12 s on 16 vCPUs (AMD EPYC).", "Together these used 38 vCPU-minutes."]}}